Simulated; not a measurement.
{"formula": "C13H22N2O2", "space_group": "P-1", "property": "Bader charges", "method": {"name": "r²SCAN+rVV10, with Bader's analysis of the density", "program": "our DFT code", "known_error": "In our tests on over 100 crystals, our DFT code's and VASP's mean charges of an element differed by 0.01 e in the median, and by about 0.3 e at most, in perchlorates, where our DFT code's match a calculation with all the electrons."}, "notes": ["Sites are numbered by element in the order of the structure's list, and are given only where an element's atoms differ by 0.05 e or more.", "A Bader charge is not an oxidation state: in a salt it's usually smaller, and in an alloy it also counts how the atoms share the space.", "Our own script averages the atoms' charges, and gives any maximum of the density on a bond between two like atoms of a non-metal or metalloid to those atoms.", "The remaining notes are on the crystal's structure and ground state.", "In a crystal of molecules, the gap in r²SCAN+rVV10 was typically 35 to 45% narrower than by G₀W₀ in our tests."], "structure": {"cell": {"a": 4.888, "b": 11.368, "c": 12.426, "alpha": 62.2, "beta": 83.63, "gamma": 82.28}, "sites": [["C", "2i", 0.0147, 0.3087, 0.1452], ["C", "2i", 0.0225, 0.092, 0.1314], ["C", "2i", 0.06, 0.1566, 0.2114], ["C", "2i", 0.226, 0.2724, 0.9282], ["C", "2i", 0.2285, 0.2758, 0.7309], ["C", "2i", 0.2306, 0.1241, 0.0231], ["C", "2i", 0.2653, 0.3805, 0.5029], ["C", "2i", 0.3588, 0.359, 0.9674], ["C", "2i", 0.3836, 0.8563, 0.4837], ["C", "2i", 0.4033, 0.2815, 0.6203], ["C", "2i", 0.4233, 0.3802, 0.3903], ["C", "2i", 0.4505, 0.1412, 0.6288], ["C", "2i", 0.4661, 0.2397, 0.4014], ["H", "2i", 0.0177, 0.6511, 0.7894], ["H", "2i", 0.0093, 0.3125, 0.9106], ["H", "2i", 0.0329, -0.0166, 0.1858], ["H", "2i", 0.0868, 0.8804, 0.7094], ["H", "2i", 0.0555, 0.3533, 0.5085], ["H", "2i", 0.1715, 0.6596, 0.9069], ["H", "2i", 0.1863, 0.8755, 0.9025], ["H", "2i", 0.1795, 0.8231, 0.489], ["H", "2i", 0.1863, 0.0711, 0.9738], ["H", "2i", 0.2669, 0.1277, 0.2468], ["H", "2i", 0.244, 0.4807, 0.4956], ["H", "2i", 0.2489, 0.1048, 0.6363], ["H", "2i", 0.264, 0.2046, 0.4067], ["H", "2i", 0.3146, 0.4496, 0.3087], ["H", "2i", 0.334, 0.4401, 0.0807], ["H", "2i", 0.347, 0.9571, 0.4757], ["H", "2i", 0.3739, 0.5824, 0.6214], ["H", "2i", 0.4405, 0.0868, 0.0542], ["H", "2i", 0.3941, 0.688, 0.3788], ["H", "2i", 0.4218, 0.7593, 0.6801], ["H", "2i", 0.4443, 0.9267, 0.2881], ["H", "2i", 0.4304, 0.7032, 0.1997], ["O", "2i", 0.0213, 0.7397, 0.2557], ["O", "2i", 0.4366, 0.5822, 0.092], ["N", "2i", 0.2513, 0.3708, 0.066], ["N", "2i", 0.3639, 0.2852, 0.8146]], "relaxed_in": "r²SCAN+rVV10", "starting_structure": "a measured one from the Crystallography Open Database"}, "values": {"mean_charges_e": {"C": 0.3, "H": 0.06, "O": -1.26, "N": -1.32}, "charges_of_unlike_sites_e": {"C1": 0.36, "C2": 0.01, "C3": 0.02, "C4": 0.37, "C5": 1.5, "C6": 0.02, "C7": 0.02, "C8": 1.51, "C9": 0.02, "C10": 0.02, "C11": 0.02, "C12": 0.02, "C13": 0.02, "H1": 0.03, "H2": 0.11, "H3": 0.04, "H4": 0.01, "H5": 0.0, "H6": 0.04, "H7": -0.01, "H8": -0.01, "H9": 0.02, "H10": 0.01, "H11": 0.0, "H12": 0.0, "H13": -0.02, "H14": 0.03, "H15": 0.5, "H16": -0.01, "H17": -0.02, "H18": 0.0, "H19": 0.04, "H20": -0.01, "H21": 0.0, "H22": 0.49}, "mean_basin_volumes_Å3": {"C": 7.6, "H": 6.3, "O": 17.3, "N": 13.6}}, "ground_state": {"method": "r²SCAN+rVV10", "program": "our DFT code", "energy_above_hull_meV_per_atom": 86, "magnetic_order": "none"}, "notes_on_the_results": {"notes": ["The remaining notes are on the crystal's structure and ground state.", "Its volume ends 8% smaller than in the measured structure from which it began. The calculation leaves out thermal and zero-point expansion."]}, "run_times": {"this_property": ["Our DFT code, r²SCAN+rVV10 single point with Bader charges (78 atoms, 72 k-points): 33 s on 16 vCPUs (Intel Xeon)."]}}